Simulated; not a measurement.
{"formula": "Ca3Mg2Ag6", "space_group": "Im-3m", "property": "Bader charges", "method": {"name": "r²SCAN, with Bader's analysis of the density", "program": "our DFT code", "known_error": "In our tests on over 100 crystals, our DFT code's and VASP's mean charges of an element differed by 0.01 e in the median, and by about 0.3 e at most, in perchlorates, where our DFT code's match a calculation with all the electrons."}, "notes": ["A Bader charge is not an oxidation state: in a salt it's usually smaller, and in an alloy it also counts how the atoms share the space.", "Our own script averages the atoms' charges, and gives any maximum of the density on a bond between two like atoms of a non-metal or metalloid to those atoms.", "Electrons between the atoms, as in an electride, count as an atom's unless the density has a maximum there."], "values": {"mean_charges_e": {"Ca": 1.3, "Mg": 1.18, "Ag": -1.04}, "mean_basin_volumes_Å3": {"Ca": 17.7, "Mg": 12.3, "Ag": 29.2}}, "structure": {"cell": {"a": 10.035}, "sites": [["Ca", "12e", 0.2884, 0, 0], ["Mg", "8c", 0.25, 0.25, 0.25], ["Ag", "24h", 0, 0.3322, 0.3322]], "relaxed_in": "r²SCAN", "starting_structure": "a calculated one from the Alexandria database"}, "ground_state": {"method": "r²SCAN", "program": "our DFT code", "energy_above_hull_meV_per_atom": 37, "magnetic_order": "none"}, "run_times": {"this_property": ["Our DFT code, r²SCAN single point with Bader charges (22 atoms, 6×6×6 k-mesh): 70 s on 4 vCPUs (Intel Xeon)."]}}